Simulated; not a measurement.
{"subject": "Segregation of Bi to the coincidence interface of Cu(111) with N-terminated wurtzite AlN(000-1)", "series": ["Guests at the coincidence interface of Cu(111) with N-terminated wurtzite AlN(000-1), in which the guest changes", "Bi at the interfaces of Cu (fcc), in which the other material or the faces that meet changes"], "method": "Plane-wave PAW r²SCAN, at a cutoff of 510 eV, with no spin–orbit coupling, zero-point energy or entropy. The periodic cell has 160 sites and one guest for every 0.72 nm² of the interface, 9.1 Å from its images. Its size is fixed, and its second interface, whose atoms are held, is 14.5 Å away across the Cu. The learned potential PET-MAD proposed forms at the interface from 24 starts. r²SCAN relaxed 6 of those forms, mostly the likeliest to be lowest. The perfect crystal, in a cell of 108 sites, was searched likewise. The starts had the guest both on sites and in holes, and an atom that it replaces goes to the perfect crystal. A guest beside a vacancy wasn't tried, and a large one may lie lower there. Nor was it tried on the sites of the AlN or inside that, where it may lie lower. Relaxations ran to 0.015 eV/Å, looser than the program's default, on 6 k-points with a Gaussian smearing of 0.25 eV. Each energy is a single point on 34 k-points, at a smearing of 0.15 eV, with a search for lower electronic states, extrapolated to no smearing. In those the program solves a few k-points and interpolates to the rest, which isn't its default, and the search's trials take a coarser mesh. The other cells' meshes are about as dense. The other methods are such single points on r²SCAN's lowest structures, scaled to their own volume of Cu: PBEsol (480 eV, lengths × 0.9964) and RPBE (480 eV, lengths × 1.0269). Neighbours are an element's atoms up to 1.25 times as far as its nearest. A segregation energy is a form's energy less that of the guest's lowest form in the perfect crystal, so a negative one means that the interface binds it. Whether the guest would dissolve or precipitate isn't tested.", "known_errors": "In our tests on 6 cases at interfaces, twice the area moved the lowest segregation energy by 0.04 eV on average (8% of the mean size, and at most 0.11 eV), and the change in the work of separation by 0.07 eV on average (8% of the mean size, and at most 0.18 eV). Harder searches on other potentials found a form over 0.05 eV lower, in the bulk or at the interface, in none of 20 random cases, and on the faces in 4 of 20. None of those tests had a compound wire or SiO2. ", "lab_check": "Too few measurements could be compared to pass or fail our segregation energies at interfaces. Against the only one, a loosely measured enthalpy at Al's interface with Al₂O₃, r²SCAN bound the guest too weakly, by 57% of the measured size.", "clean_interface": {"method": "r²SCAN", "surface_cells_of_wire_and_partner": [13, 9], "angle_between_their_shortest_lattice_vectors_deg": 13.9, "wire_strain_percent": 0, "partner_principal_strains_percent": [-2.2, -2.2], "wire_thickness_A": 14.5, "partner_thickness_A": 10.3, "wire_atoms_in_a_full_layer": 13, "wire_atoms_added_at_the_interface": -3, "wires_outer_layers": [{"atoms": 10, "spacing_from_the_partners_first_layer_A": 1.85}], "pairs_across_the_interface": {"Cu-Al": {"shortest_A": 2.76, "within_3.04_A": {"pairs_per_nm2": 25.0, "mean_A": 2.9}}, "Cu-N": {"shortest_A": 1.92, "within_2.44_A": {"pairs_per_nm2": 16.7, "mean_A": 2.06}}}, "work_of_separation_J_m2": 4.02, "parted_face": "The faces keep the interface's own arrangement or number of atoms, so they aren't both perfect.", "work_of_adhesion_against_a_perfect_face_J_m2": 3.29, "work_of_parting_one_layer_within_the_wire_J_m2": 3.4, "found_by": "learned potentials' searches over translations and the number of the wire's atoms, with the lowest forms relaxed in r²SCAN. The orientation and termination were chosen, and the interface was kept sharp."}, "doubts": ["Some of these results are doubtful; see the notes after them."], "in_the_perfect_crystal": [{"form": "in place of Cu", "r²SCAN": {"site_without_the_guest": {"neighbours": "12 Cu at a mean 2.53 Å", "Voronoi_volume_A3": 11.4}, "guest_to_neighbours_A": {"Cu": [2.67, 2.67, 2.67, 2.67, 2.67, 2.67, 2.67, 2.67, 2.67, 2.67, 2.67, 2.67]}, "guest_Voronoi_volume_A3": 13.4, "largest_move_of_the_host_A": 0.14, "guest_Bader_charge_e": 0.14}}], "at_the_interface": [{"form": "in place of Cu, 1.5 Å from the plane", "such_places_per_nm2": 4.17, "r²SCAN": {"site_without_the_guest": {"neighbours": "11 Cu at a mean 2.52 Å", "Voronoi_volume_A3": 12.1}, "guest_off_that_site_A": 1.41, "guest_to_neighbours_A": {"N": [2.39], "Cu": [2.85, 2.86, 2.9, 2.92, 2.94, 2.97, 3.0, 3.01, 3.06]}, "guest_Voronoi_volume_A3": 19.0, "largest_move_of_the_host_A": 1.94, "guest_Bader_charge_e": 0.57, "segregation_energy_eV": -1.77}}, {"form": "in place of Cu, 2.1 Å from the plane (the tightest site)", "such_places_per_nm2": 1.39, "r²SCAN": {"site_without_the_guest": {"neighbours": "12 Cu at a mean 2.52 Å", "Voronoi_volume_A3": 11.3}, "guest_off_that_site_A": 0.85, "guest_to_neighbours_A": {"Cu": [2.73, 2.73, 2.73, 2.78, 2.78, 2.78, 2.81, 2.81, 2.81, 3.25, 3.25, 3.25], "N": [3.45, 3.46, 3.46]}, "guest_Voronoi_volume_A3": 17.9, "largest_move_of_the_host_A": 1.05, "guest_Bader_charge_e": 0.37, "segregation_energy_eV": -1.68}}, {"form": "in place of Cu, 2.1 Å from the plane", "such_places_per_nm2": 4.17, "r²SCAN": {"site_without_the_guest": {"neighbours": "12 Cu at a mean 2.53 Å", "Voronoi_volume_A3": 11.4}, "guest_off_that_site_A": 0.84, "guest_to_neighbours_A": {"Cu": [2.71, 2.73, 2.73, 2.76, 2.77, 2.79, 2.79, 2.84, 2.85, 3.22, 3.26, 3.26], "N": [3.36, 3.56, 3.59], "Al": [3.51]}, "guest_Voronoi_volume_A3": 17.8, "largest_move_of_the_host_A": 1.55, "guest_Bader_charge_e": 0.34, "segregation_energy_eV": -1.21}}, {"form": "in place of Cu, 2.9 Å from the plane", "such_places_per_nm2": 4.17, "r²SCAN": {"site_without_the_guest": {"neighbours": "11 Cu at a mean 2.52 Å", "Voronoi_volume_A3": 11.9}, "guest_off_that_site_A": 0.52, "guest_to_neighbours_A": {"Cu": [2.62, 2.66, 2.67, 2.67, 2.7, 2.71, 2.71, 2.79, 2.95, 2.99, 3.0, 3.18, 3.23]}, "guest_Voronoi_volume_A3": 16.1, "largest_move_of_the_host_A": 0.68, "guest_Bader_charge_e": 0.26, "segregation_energy_eV": -1.16}}, {"form": "in place of Cu, 1.0 Å from the plane (the roomiest site)", "such_places_per_nm2": 4.17, "r²SCAN": {"site_without_the_guest": {"neighbours": "1 N at a mean 1.92 Å and 7 Cu at a mean 2.64 Å", "Voronoi_volume_A3": 14.1}, "guest_to_neighbours_A": {"N": [2.19], "Cu": [2.54, 2.64, 2.65, 2.85, 2.93, 2.93, 2.96]}, "guest_Voronoi_volume_A3": 16.5, "largest_move_of_the_host_A": 0.25, "guest_Bader_charge_e": 0.62, "segregation_energy_eV": -1.11}}, {"form": "on a site of Cu, whose atom it has pushed into a hole, 1.0 Å from the plane", "such_places_per_nm2": 4.17, "r²SCAN": {"site_without_the_guest": {"neighbours": "1 N at a mean 1.92 Å and 7 Cu at a mean 2.64 Å", "Voronoi_volume_A3": 14.1}, "guest_to_neighbours_A": {"N": [2.21], "Cu": [2.56, 2.61, 2.62, 2.88, 2.89, 2.91]}, "guest_Voronoi_volume_A3": 17.3, "largest_move_of_the_host_but_for_the_pushed_atom_A": 0.87, "guest_Bader_charge_e": 0.58, "segregation_energy_eV": -1.05}}], "lowest_form": {"segregation_energy_eV": {"r²SCAN": -1.77, "PBEsol": -1.95, "RPBE": -1.33}, "agreement": "The methods agree on the sign. In r²SCAN, PBEsol and RPBE the interface binds the guest. They span 0.62 eV, or 32% of the largest."}, "cohesion": {"method": "The cell is parted between its two materials by 13 Å of vacuum, with a dipole correction, and relaxed. The change in the work of separation is the guest's energy on the faces less that in its lowest form at the interface (Rice and Wang's measure), so a positive one strengthens it and a negative one embrittles it. This is ideal brittle parting, with no plasticity, and it matters only as far as the guest gathers there. r²SCAN relaxed 9 of the potential's forms on the faces. Some places that would also draw an added Cu atom out of the perfect crystal aren't counted for an added guest. The two materials stay joined at the cell's second interface.", "lab_check": "This sort missed its lab check, of the sign of a guest's effect on adhesion. With the guest in the lowest form that counted on either face, r²SCAN (in some cases r²SCAN+rVV10) had the right sign in 12 of 13 cases where it lowers a measured adhesion, and in 6 of 11 where it raises one (3 of 11 before we found values on oxides' faces unsound, and stopped counting them). With the guest kept on the wire's face those were 9 of 13 and 9 of 11. Most of the measurements are loose, and a bare face can be far more reactive than a real one.", "doubts": ["Some of these results are doubtful; see the notes after them."], "with_the_guest_on_the_face_of_the_wire": {"form": "in place of Cu, 0.5 Å beyond the outermost plane of the face of Cu", "r²SCAN": {"site_without_the_guest": {"neighbours": "6 Cu at a mean 2.49 Å"}, "guest_off_that_site_A": 0.54, "guest_to_neighbours_A": {"Cu": [2.68, 2.68, 2.68, 2.85, 2.85, 2.85]}, "largest_move_of_the_host_A": 0.11, "guest_Bader_charge_e": 0.03, "change_in_work_function_eV": 0.09, "segregation_energy_eV": -3.55}, "change_in_work_of_separation_eV_per_guest": {"r²SCAN": -1.78, "PBEsol": -1.42, "RPBE": -1.5}}, "with_the_guest_on_the_face_of_the_other_material": {"form": "1.5 Å beyond the outermost plane of the face of AlN, with one Cu site left empty on the other face", "r²SCAN": {"site_without_the_guest": {"neighbours": "7 Cu at a mean 2.55 Å"}, "guest_to_neighbours_A": {"N": [2.21, 2.21, 2.24], "Al": [2.86, 2.87, 2.88]}, "largest_move_of_the_host_A": 0.56, "guest_Bader_charge_e": 1.51, "change_in_work_function_eV": -1.27, "segregation_energy_eV": -5.22}}, "notes_on_the_results": {"doubts": ["Relaxed again without the guest, the host of the form on the Cu ends in another form, 0.66 eV below the clean parted cell in r²SCAN. The guest's energies there count from that host. If it takes that form only once the guest has gone, they're too high by as much.", "Relaxed again without the guest, the host of the form on the AlN ends in another form, 0.58 eV below the clean parted cell in r²SCAN. The guest's energies there count from that host. If it takes that form only once the guest has gone, they're too high by as much.", "In r²SCAN, PBEsol and RPBE, on the faces, the cell without the guest is magnetic, and the guest can change its moments.", "The clean Cu parts more easily within itself, so this isn't where the joint would break, and its own atoms may also gain by staying on the other face.", "So its faces are metastable, and the value of a guest that disturbs them is unsure by up to about 1.5 eV."]}}, "structure": {"about": "The lowest form at the interface, relaxed in r²SCAN, in Å, from the guest outwards. The interface is normal to z.", "cell": [[8.849, 2.19, 0.0], [-6.321, 6.569, 0.0], [0.0, 0.0, 24.717]], "atoms": "Bi 0.00 0.00 0.00; N 0.13 -0.05 2.38; Cu 2.46 -0.04 -1.44; Cu 1.18 -2.19 -1.41; Cu -1.36 -2.11 -1.45; Cu 1.26 2.20 -1.45; Cu -1.25 2.22 -1.47; Cu -2.60 0.08 -1.43; Cu 0.12 2.95 0.56; Cu -2.65 -1.30 0.58; Cu 2.52 -1.63 0.58; Al -1.55 0.45 2.99; Al 1.40 1.15 2.98; Al 0.54 -1.75 2.99; Cu -2.35 2.71 0.60; Cu -1.18 -3.40 0.60; Cu 3.57 0.67 0.60; Cu -0.08 -1.39 -3.46; Cu 1.16 0.78 -3.47; Cu -1.35 0.78 -3.48; N -2.81 -0.78 2.46; N -1.98 2.16 2.46; N 0.99 2.86 2.39; Cu 2.48 2.94 0.63; Cu 1.27 -3.67 0.67; N -0.71 -2.99 2.46; N 2.23 -2.24 2.44; N 3.10 0.68 2.49; Cu -3.91 0.75 0.63; Cu 2.44 -1.42 -3.49; Cu -2.63 -1.39 -3.49; Al -0.70 3.35 3.06; Cu -0.08 2.98 -3.50; Cu 3.78 -2.19 -1.41; Al -2.39 -2.49 3.06; Cu -3.82 2.23 -1.41; Al 3.50 -1.03 3.06; Cu 1.18 -3.59 -3.48; Cu 3.69 0.78 -3.49; N -1.53 0.43 4.92; Cu 4.98 0.03 -1.40; Cu -1.35 -3.58 -3.49; Cu 2.44 2.98 -3.49; N 1.41 1.15 4.91; N 0.57 -1.76 4.92; Cu -2.61 2.96 -3.49; Cu -3.89 0.79 -3.49; Cu -5.12 0.01 -1.42; Cu 5.09 -1.45 0.61; Al -4.49 -0.31 3.06; Al -3.65 2.64 3.06; Al 0.15 -0.06 5.53; N -4.91 1.41 2.42; Cu 1.14 -0.64 -5.53; Cu -0.12 1.54 -5.53; Cu -1.38 -0.65 -5.54; N 5.19 -1.51 2.55; N -0.68 3.34 4.96; N -2.37 -2.49 4.97; N 3.52 -1.04 4.97; Cu -0.12 -2.83 -5.54; Cu 4.97 -1.40 -3.50; Cu 2.40 1.54 -5.55; Al -1.95 2.13 5.54; Al -2.78 -0.79 5.55; Al 1.00 2.85 5.55; Al -0.68 -2.98 5.55; Cu -2.65 1.53 -5.55; Al 3.10 0.67 5.54; Al 2.25 -2.25 5.55; Cu 2.41 -2.84 -5.54; N -3.65 2.62 4.96; N -4.48 -0.30 4.96; Cu 3.67 -0.64 -5.56; Cu -2.66 -2.84 -5.56; Cu 1.14 3.74 -5.54; Cu 6.31 -2.13 -1.42; Cu -3.92 -0.65 -5.55; Cu -6.37 2.23 -1.41; N 0.17 -0.07 7.44; Al -6.61 1.89 3.06; Al -4.90 1.40 5.57; Cu -0.16 0.11 -7.59; Cu -5.18 1.54 -5.54; Al 5.21 -1.52 5.55; Cu 1.11 -2.07 -7.59; Cu 4.93 -2.84 -5.55; Cu 2.37 0.12 -7.61; N -1.94 2.12 7.45; N -2.77 -0.80 7.45; Cu 1.10 2.30 -7.60; Cu -1.43 -2.08 -7.61; N 1.02 2.85 7.45; N -0.67 -2.99 7.45; Cu -1.42 2.29 -7.60; Cu -2.68 0.10 -7.62; N 3.12 0.66 7.45; N 2.27 -2.26 7.46; Al -1.51 0.42 8.06; Al 1.44 1.14 8.06; Al 0.59 -1.77 8.06; N -6.58 1.88 4.95; Cu 3.64 -2.08 -7.62; Al -0.67 3.33 8.06; Al -2.36 -2.51 8.05; Al 3.54 -1.04 8.05; Cu -3.94 2.29 -7.60; N -4.88 1.39 7.46; Cu 4.90 0.11 -7.64; Al -4.46 -0.32 8.05; Al -3.62 2.61 8.06; Cu -5.21 0.10 -7.61; N 5.23 -1.53 7.45; Cu -0.19 -1.31 -9.64; Cu 1.07 0.87 -9.66; Cu -1.45 0.86 -9.67; Cu 6.16 -2.08 -7.62; Cu 2.34 -1.32 -9.66; N -1.50 0.41 9.97; N 1.46 1.13 9.97; Cu -0.19 3.04 -9.67; N 0.60 -1.78 9.97; Cu -2.72 -1.32 -9.71; Cu -6.48 2.30 -7.59; Cu 1.07 -3.51 -9.61; Cu -1.46 -3.51 -9.65; Cu 2.32 3.05 -9.64; Cu 3.59 0.86 -9.71; Cu -2.71 3.04 -9.65; Cu -3.99 0.85 -9.66; N -0.65 3.32 9.97; N -2.34 -2.52 9.96; Al -6.57 1.87 8.07; Al 0.18 -0.07 10.62; N 3.56 -1.04 9.96; N -4.43 -0.33 9.96; N -3.59 2.60 9.97; Cu 4.87 -1.33 -9.71; Al -2.75 -0.82 10.60; Al -1.90 2.11 10.62; Al -0.66 -3.01 10.59; Al 1.03 2.83 10.62; Al 2.29 -2.25 10.59; Al 3.15 0.66 10.60; Al -4.85 1.37 10.59; Cu 1.05 -0.58 -11.72; Cu -1.48 -0.56 -11.78; Cu -0.23 1.62 -11.79; Al 5.24 -1.54 10.60; Cu -0.22 -2.75 -11.66; N -6.55 1.85 9.97; Cu 2.29 1.63 -11.78; Cu -2.77 1.61 -11.72; Cu 2.30 -2.77 -11.66; Cu 3.57 -0.59 -11.82; Cu 1.03 3.83 -11.72; Cu -2.74 -2.74 -11.82; Cu -4.04 -0.56 -11.82; Cu -5.30 1.63 -11.66; Cu 4.82 -2.78 -11.78"}, "notes_on_the_results": {"doubts": ["A form that counts at the interface moves three or more of the host's atoms by over 0.6 Å in this narrow cell, so its energy may depend on the coverage. "]}, "run_times": ["relaxations with the learned potential PET-MAD, which propose the guest's sites, 3 runs (108 to 160 atoms): 131 to 771 s each on 16 vCPUs (AMD EPYC, Intel Xeon).", "r²SCAN relaxation, 16 runs (108 to 161 atoms): 95 to 965 s each on 8 vCPUs (AMD EPYC, AMD EPYC 9755, Intel Xeon, Intel Xeon 6975P-C).", "r²SCAN single point, with a search for lower electronic states, in the DFT code, 2 runs (108 to 160 atoms): 36 to 134 s each on one H200.", "r²SCAN single point, with a search for lower electronic states, in the DFT code, 5 runs (108 to 161 atoms): 680 to 1,172 s each on 16 vCPUs (AMD EPYC, AMD EPYC 9755, Intel Xeon, Intel Xeon 6975P-C).", "PBEsol stresses of the perfect crystal, for its lattice, in the DFT code (1 atoms): 4 s on 16 vCPUs (AMD EPYC).", "PBEsol single point, with a search for lower electronic states, in the DFT code, 2 runs (108 to 160 atoms): 527 to 562 s each on 16 vCPUs (Intel Xeon, Intel Xeon 6975P-C).", "PBEsol single point, with a search for lower electronic states, in the DFT code, 3 runs (108 to 160 atoms): 22 to 120 s each on one H200.", "RPBE stresses of the perfect crystal, for its lattice, in the DFT code (1 atoms): 5 s on 16 vCPUs (AMD EPYC).", "RPBE single point, with a search for lower electronic states, in the DFT code, 2 runs (108 to 160 atoms): 251 to 739 s each on 16 vCPUs (AMD EPYC 9755, Intel Xeon).", "RPBE single point, with a search for lower electronic states, in the DFT code, 7 runs (108 to 160 atoms): 30 to 123 s each on one H100.", "r²SCAN single point, with a search for lower electronic states, in the DFT code, 10 runs (160 to 161 atoms): 47 to 144 s each on one H100.", "RPBE single point, with a search for lower electronic states, in the DFT code, 2 runs (160 atoms): 37 to 138 s each on one H200.", "r²SCAN relaxation (160 atoms): 32 s on one H200.", "r²SCAN relaxation, 16 runs (160 to 161 atoms): 27 to 69 s each on one H100.", "PBEsol single point, with a search for lower electronic states, in the DFT code, 6 runs (160 atoms): 91 to 122 s each on one H100."]}